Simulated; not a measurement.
{"formula": "Sc2Fe9Al8", "space_group": "R-3m", "property": "magnetic ground state among collinear orders", "method": {"name": "r²SCAN", "program": "dft", "known_error": "On metals of V to Ni other than oxides and halides in our tests, it told rightly whether a magnet has a net moment or is an antiferromagnet in 82 of 96, made strong magnets' net moments 14% too large on average, and gave moments to 13 of 22 that have no magnetic order. Its competing phases and elements may have used any of our builds. Put on one zero, their energies agreed within 0.13 meV per atom in nine of ten, but about one magnetic run in fifty ended in another state."}, "notes": ["The moments are spins alone, and a site's is that within a sphere whose radius is about 0.4 of its atom's shortest bond.", "A label such as Fe1 counts that element's sites, in the structure's order.", "Moments that are too large can reverse the polarisation's sign, as they do in iron.", "r²SCAN puts the magnetic metals Cr, Fe and Co too low in energy beside many of their compounds, so one that has been made can seem unstable, most of all where that element is among its competing phases.", "In our tests r²SCAN made most magnetic metals' net moments too large, a few by over half. A weak moment can be several times too large, and even a large one may not be real."], "caution": "Some of these results are doubtful; see the notes after them.", "values": {"magnetic_order": "ferromagnetic", "kind_of_order_is_decided_in_this_method": true, "net_moment_μB_per_formula_unit": 16.8, "magnetisation_T": 0.74, "site_moments_μB": {"Sc": -0.39, "Fe1": 2.09, "Fe2": 2.24, "Al1": -0.09, "Al2": -0.08}, "spin_polarisation_at_fermi_level_percent": -25, "list_of_orders": [{"order": "parallel spins", "energy_meV_per_magnetic_atom": 0}, {"order": "spins opposed in none of the Fe2–Fe2 pairs at 2.45 Å, all at 4.08 Å and all of the Fe1–Fe2 pairs at 4.21 Å", "energy_meV_per_magnetic_atom": 9.6}, {"order": "spins opposed in 1/3 of the Fe2–Fe2 pairs at 2.45 Å, all at 4.08 Å and all of the Fe1–Fe2 pairs at 4.21 Å", "energy_meV_per_magnetic_atom": 109}, {"order": "spins opposed in all of the Fe2–Fe2 pairs at 2.45 Å, none at 4.08 Å and half of the Fe1–Fe2 pairs at 4.21 Å", "energy_meV_per_magnetic_atom": 291}]}, "structure": {"cell": {"a": 8.591, "c": 12.498}, "sites": [["Sc", "6c", 0, 0, 0.3656], ["Fe", "9d", 0.5, 0, 0.5], ["Fe", "18h", 0.1648, 0.8352, 0.4967], ["Al", "6c", 0, 0, 0.1247], ["Al", "18f", 0.3205, 0, 0]], "relaxed_in": "r²SCAN", "starting_structure": "a guess, made by putting other elements into another crystal's structure, and relaxing or resizing it with learned potentials"}, "ground_state": {"method": "r²SCAN", "program": "dft", "energy_above_hull_meV_per_atom": 2}, "notes_on_the_results": {"notes": ["By their coarse meshes of k-points, the list's energies can be several meV off.", "The polarisation is averaged over about 0.1 eV, and is negative since it favours the minority spin.", "The opposed moments on Sc are too small to count in the order's name, and over 0.5 μB they would make it ferrimagnetic.", "This is the lowest state found from 17 collinear starts. The list's distances and energies, per Fe, are from rougher runs with fewer k-points, on the structure relaxed from parallel spins. With the two compared states relaxed and with the full k-points, the best other state lies 4.1 meV per Fe higher. The list leaves out further states, from +178 up."]}}